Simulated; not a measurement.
{"formula": "Li2MoCl6", "space_group": "R-3", "property": "a calculation that gave no result", "of": {"calculation": "magnetocrystalline anisotropy", "settings": {"functional": "r2SCAN", "self-consistent": true}}, "method": {"name": "magnetocrystalline anisotropy, for the crystal as relaxed in r²SCAN+U+rVV10 (U = 2.7 eV on Mo)", "program": "dft"}, "notes": ["The remaining notes are on the crystal's structure and ground state.", "r²SCAN+U+rVV10 can choose the wrong magnetic order, or give one to a crystal that really has none."], "caution": "The crystal's structure or ground state is in some doubt; see the notes after the results.", "structure": {"cell": {"a": 6.225, "c": 17.212}, "sites": [["Li", "6c", 0, 0, 0.3326], ["Mo", "3a", 0, 0, 0], ["Cl", "18f", -0.002, 0.3162, 0.9206]], "relaxed_in": "r²SCAN+U+rVV10 (U = 2.7 eV on Mo)", "starting_structure": "a calculated one, made by putting other elements into a structure from the Materials Project or the Crystallography Open Database and relaxing it with the learned potential PET-OMat"}, "ground_state": {"method": "r²SCAN+U+rVV10", "program": "dft", "energy_above_hull_meV_per_atom": 0, "magnetic_order": "ferromagnetic"}, "notes_on_the_results": {"notes": ["The anisotropy is not settled, since with spin–orbit coupling it is left with under 0.1 eV of gap. The finest k-mesh has 216 points, with a smearing of 0.1 eV.", "The remaining notes are on the crystal's structure and ground state.", "The gap in r²SCAN+U+rVV10 may be too narrow, but a U on Mo or W can also open a gap in a crystal that is really a metal."]}, "run_times": {"this_calculation": ["r²SCAN single point with force-theorem magnetic anisotropy, stopped by an error (9 atoms, 4×4×4 k-mesh, spin-polarised): 16 s on 16 vCPUs (Intel Xeon).", "r²SCAN single point, 2 runs (9 atoms, spin-polarised): 19 s (4×4×4 k-mesh) and 45 s (6×6×6 k-mesh) on 4 vCPUs (Intel Xeon).", "pymatgen, Ewald sums of magnetic dipoles: 1 s on 4 vCPUs (AMD EPYC).", "r²SCAN+SOC single point (9 atoms, 6×6×6 k-mesh): 49 s on 16 vCPUs (Intel Xeon).", "Together these used 22 vCPU-minutes."]}}